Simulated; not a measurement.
{"fragment": "Al(CH3CH(CH2)CH3)2(iPr-amd)", "formula": "AlC16H35N2", "abbreviations": {"CH3CH(CH2)CH3": "isobutyl, C4H9", "iPr-amd": "N,N'-diisopropylacetamidinate, C8H17N2"}, "face": "CoAl(110)", "about": "Part of a network of reactions for the thermal atomic layer deposition of CoAl on itself. The slab was cut from the crystal at rev-vdW-DF2's lattice (a = 2.839 Å), and is 6.2 Å thick, with its lowest 50% of atoms held and Al and Co outermost. It's the face that NiAl and RhAl have lowest in rev-vdW-DF2, and its surface energy is 5% above that of CoAl's own lowest, (210), at the middle of the film's range of chemical potentials. In rev-vdW-DF2's tests of this slab with Cl, CO and an adatom, a finer k-mesh than the energies' moved an energy of adsorption by up to 0.02 eV (0.8%), a wider cell (where the site was the same) by 0.006 eV (0.3%), and more held layers by 0.04 eV (1.9%), where the percentages are of those energies' mean size. The clean slab has no moment in rev-vdW-DF2, but r²SCAN+rVV10 has a magnetic state that is 41 meV an atom lower, which isn't used.", "method": "Plane-wave PAW DFT. rev-vdW-DF2 made the structures and vibrations, from starts that learned potentials proposed, and r²SCAN+rVV10, optB88-vdW and RPBE are single points on those structures. optB88-vdW is close kin to rev-vdW-DF2, so their agreement shows little, and RPBE has no dispersion, so it binds large fragments too weakly. A star marks what is adsorbed. Each fragment is alone in its cell on a clean face, where a film that grows is crowded and rough. Energies are electronic, with no zero-point energy unless they say so. The slab is Al56Co56, with its lowest 56 atoms held, in a cell of 1.60 nm² by 27.5 Å, with a dipole correction. Its k-mesh is 2×2 shifted for structures and 2×2 shifted for energies, which are extrapolated from a Gaussian smearing of 0.2 eV. Each energy had a search for lower electronic states. rev-vdW-DF2's also tested for a magnet, and the other methods have spin only where it found one. Free molecules and solids were relaxed in rev-vdW-DF2 too, in cells and meshes of their own, and each method has one cutoff for them and the slab. Atoms count as bonded within 1.22 times the sum of their covalent radii plus 0.1 Å, and hollows of different stacking aren't told apart. Wavenumbers are with the slab held still, so by the reduced mass the stretch of a bond to one of its atoms is too low, by up to about half where that atom is much the lighter.", "search": "The learned potential PET-MAD relaxed 112 starts, which were made by docking it at random sites. It then tried 96 changes to the lowest. Another learned potential relaxed 144 more starts. DFT relaxed 4 of the proposed structures. Its state came from none of those searches' starts, but from a second search or a saddle's descent.", "known_errors": ["Against 9 binding energies of H, O and small molecules on Ru, Rh and Ir, derived from measurements, the mean absolute error was 0.33 eV (29% of the mean size) in rev-vdW-DF2, 0.49 (43%) in r²SCAN+rVV10, 0.33 (29%) in optB88-vdW and 0.29 (25%) in RPBE. In rev-vdW-DF2, all of them were too strong. RPBE's error is mostly that of NH₃ and two alkanes, which it binds too weakly or not at all. In rev-vdW-DF2, 7 differences between them of over 0.2 eV (0.61 on average) were 25% off, and 100% had the right sign. So rev-vdW-DF2 missed our pass mark (0.2 eV and 25%, with differences under 50% off and 85% right in sign). Trends between faces are barely tested. No measured case had a halogen, a precursor or a large ligand, or was on Mo or a compound.", "In all 26 whole reactions that were checked against tabulated enthalpies (of metal halides, carbonyls and RuO₄), all four methods put the way from the gaseous precursor to the film too far uphill, by a mean 1.6 to 1.9 eV a molecule (47% to 57% of the mean size). Their spread doesn't show this error, and how it's shared among the steps is unknown.", "A random 75 early fragments were searched again, about three times as hard and from another seed. In rev-vdW-DF2 that found a state over 0.1 eV lower (3% of a mean formation energy) in 6 of them, by at most 0.8 eV. The larger ones among them had had about 50 to 65 starts on PET-MAD, where later ones have 112."], "first_starts_that_became_something_else_on_PET-MAD": {"Al(CH3CH(CH2)CH3)(iPr-amd)* + CH3CH(CH2)CH3*": 8, "Al(CH3CH(CH3)NCCH3)(CH3CH(CH2)CH3)2(CH3CH(CH3)N)*": 1, "Al(CH3CH(CH3)NCCH3)(CH3CH(CH2)CH3)2* + CH3CH(CH3)N*": 1, "Al(CH3CH(CH3)NC(CH2)NCH(CH3)CH3)(CH3CH(CH2)CH3)2* + H*": 1}, "adsorption_energy_eV": {"reaction": "Al(CH3CH(CH2)CH3)2(iPr-amd)(g) → Al(CH3CH(CH2)CH3)2(iPr-amd)*", "rev-vdW-DF2": -1.65, "r²SCAN+rVV10": -1.93, "optB88-vdW": -1.74, "RPBE": 1.68, "range": "3.61 eV, 206% of their mean size (0.28 eV without RPBE)", "signs": "differ, but only by RPBE's"}, "formation_energy_eV": {"reaction": "Al(solid) + 16 CH4(g) + 2 NH3(g) → Al(CH3CH(CH2)CH3)2(iPr-amd)* + 17.5 H2(g)", "rev-vdW-DF2": 8.85, "r²SCAN+rVV10": 10.08, "optB88-vdW": 8.38, "RPBE": 15.5, "range": "7.12 eV, 67% of their mean size (1.70 eV without RPBE)", "signs": "agree"}, "desorption": {"about": "Whole, by detailed balance with an ideal gas, assuming that every collision sticks with no barrier, on 15 sites a nm². It may react sooner. The adsorbate's atoms vibrate harmonically on a rigid slab, with imaginary modes and those under 50 cm⁻¹ raised to that, which understates the entropy of what is loosely bound.", "°C": [200, 300, 400], "rev-vdW-DF2_zero_point_change_on_adsorbing_eV": -0.06, "free_energy_of_adsorption_at_10_Pa_eV": {"rev-vdW-DF2": [0.08, 0.45, 0.82], "r²SCAN+rVV10": [-0.2, 0.17, 0.54], "optB88-vdW": [-0.01, 0.36, 0.73]}, "log10_rate_constant_per_s": {"rev-vdW-DF2": [4.5, 7.6, 9.7], "r²SCAN+rVV10": [1.5, 5.1, 7.7], "optB88-vdW": [3.5, 6.8, 9.1], "range": [3.0, 2.5, 2.0]}, "unbound_at_this_structure_or_too_weakly_bound_for_a_rate_in": ["RPBE"]}, "in_rev-vdW-DF2": {"bonded": "Al to 1 Al and 1 Co; N to 1 Co; H to 1 Co; N to 1 Al", "bonds_to_the_slab_Å": {"Al1–Co(s)": [2.42], "Al1–Al(s)": [3.06], "N33–Co(s)": [2.06], "H35–Co(s)": [1.82], "N44–Al(s)": [2.07]}, "own_bonds_Å": {"Al1–C2": 2.03, "C2–C5": 1.54, "C5–C7": 1.53, "C5–C11": 1.53, "Al1–C15": 2.03, "C15–C18": 1.53, "C18–H19": 1.15, "C18–C20": 1.52, "C18–C24": 1.53, "C28–C32": 1.51, "C32–N33": 1.32, "N33–C34": 1.5, "C34–C36": 1.53, "C34–C40": 1.53, "Al1–N44": 2.25, "C32–N44": 1.39, "N44–C45": 1.51, "C45–C47": 1.54, "C45–C51": 1.53}, "bader_charge_e": -0.3, "bader_charges_e": {"Al1": 2.1, "C2": -0.64, "C5": 0.08, "C7": 0.03, "C11": 0.01, "C15": -0.62, "C18": 0.06, "C20": 0.02, "C24": 0.01, "C28": 0.02, "C32": 0.94, "N33": -1.11, "C34": 0.3, "C36": 0.02, "C40": 0.01, "N44": -1.39, "C45": 0.29, "C47": 0.01, "C51": 0.01}, "work_function_eV": {"clean": 5.01, "with_it": 4.01}, "d_band_centre_of_the_bonded_atoms_when_clean_eV": -0.72, "largest_move_of_a_slab_atom_Å": 0.26, "wavenumbers_cm-1": "43 48 63 66 78 84 96 101 108 114 120 127 144 152 158 160 169 177 183 202 204 211 218 229 243 245 253 265 269 282 289 305 310 324 334 346 356 374 394 406 409 422 432 438 448 497 571 577 580 607 615 655 694 748 772 805 812 854 870 882 885 896 898 922 927 930 933 940 943 974 978 994 1002 1013 1037 1044 1083 1091 1100 1104 1108 1126 1139 1140 1145 1151 1154 1179 1186 1209 1245 1249 1255 1274 1292 1298 1322 1338 1339 1346 1354 1357 1359 1360 1361 1369 1382 1385 1393 1405 1414 1417 1419 1423 1426 1431 1432 1433 1439 1441 1445 1445 1450 1455 1457 1469 1490 2345 2515 2722 2786 2835 2873 2884 2899 2902 2916 2918 2922 2923 2927 2935 2953 2959 2966 2967 2967 2972 2976 2980 2981 2988 2995 2998 3005 3009 3013 3023 3028 3064 3067 3108", "poses_and_their_eV_above_it_on_the_structures_mesh": [["Al to 1 Al and 1 Co; N to 1 Co; H to 1 Co; N to 1 Al", 0.0], ["Al to 1 Al and 2 Co; C to 1 Co; H to 1 Co (×2); N to 1 Al and 1 Co", 0.2], ["no bond to the slab", 0.26], ["no bond to the slab", 0.32]], "structure_Å": "Al1 0.00 0.00 2.25; C2 -1.66 0.62 3.24; H3 -1.80 0.01 4.16; H4 -2.53 0.36 2.60; C5 -1.78 2.10 3.67; H6 -1.29 2.75 2.91; C7 -1.11 2.33 5.02; H8 -0.09 1.94 5.05; H9 -1.69 1.82 5.81; H10 -1.07 3.40 5.28; C11 -3.25 2.54 3.74; H12 -3.74 2.43 2.76; H13 -3.34 3.59 4.05; H14 -3.81 1.92 4.47; C15 1.75 0.38 3.21; H16 1.55 0.40 4.31; H17 2.42 -0.49 3.05; C18 2.52 1.64 2.85; H19 2.54 1.72 1.70; C20 1.89 2.94 3.34; H21 1.89 2.96 4.45; H22 0.85 3.05 3.00; H23 2.46 3.81 2.99; C24 3.99 1.58 3.27; H25 4.55 2.46 2.92; H26 4.06 1.54 4.38; H27 4.49 0.67 2.88; C28 -1.70 -2.61 4.28; H29 -1.60 -3.67 4.56; H30 -0.93 -2.04 4.81; H31 -2.67 -2.26 4.63; C32 -1.54 -2.40 2.79; N33 -2.56 -2.30 1.96; C34 -3.94 -2.61 2.49; H35 -4.55 -2.77 1.55; C36 -4.64 -1.44 3.17; H37 -5.70 -1.71 3.32; H38 -4.21 -1.19 4.15; H39 -4.61 -0.53 2.56; C40 -4.10 -3.94 3.25; H41 -5.13 -4.30 3.08; H42 -3.42 -4.71 2.86; H43 -3.96 -3.85 4.33; N44 -0.25 -2.23 2.31; C45 0.85 -3.06 2.94; H46 1.70 -2.88 2.25; C47 1.35 -2.71 4.36; H48 1.27 -1.64 4.58; H49 0.82 -3.27 5.14; H50 2.42 -2.98 4.42; C51 0.53 -4.55 2.88; H52 1.44 -5.14 3.06; H53 0.14 -4.84 1.87; H54 -0.23 -4.86 3.61; Al(s) -0.05 -2.31 0.25; Co(s) 0.00 0.13 -0.17; Co(s) -2.46 -1.64 0.02; Co(s) -4.71 -3.20 -0.21"}, "run_times": ["a search for a fragment's poses with the learned potential PET-MAD (166 atoms): 2,844 s on 16 vCPUs (Intel Xeon).", "relaxations with a learned potential, and not DFT (166 atoms): 52 s on one shared H100.", "rev-vdW-DF2 relaxation of a slab, 5 runs (112 to 166 atoms): 90 to 644 s each on 16 vCPUs (AMD EPYC, Intel Xeon).", "rev-vdW-DF2 single point on a slab, with a search for lower electronic states, 3 runs (112 to 166 atoms): 52 to 1,877 s each on 16 vCPUs (AMD EPYC).", "r²SCAN+rVV10 single point on a slab, with a search for lower electronic states, 2 runs (112 to 166 atoms): 216 to 224 s each on 16 vCPUs (AMD EPYC).", "optB88-vdW single point on a slab, with a search for lower electronic states, 2 runs (112 to 166 atoms): 51 to 62 s each on 16 vCPUs (AMD EPYC).", "RPBE single point on a slab, with a search for lower electronic states, 2 runs (112 to 166 atoms): 48 to 55 s each on 16 vCPUs (AMD EPYC, Intel Xeon).", "rev-vdW-DF2 force constants of an adsorbate by finite differences in the DFT code, 9 runs (166 atoms): 1,018 to 1,693 s each on 16 vCPUs (AMD EPYC, Intel Xeon)."]}